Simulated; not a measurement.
{"material": "P6₃/mmc Lu(10-11) on Fm-3m ZrC(100)", "family": "joints between two conductors", "design": {"substrate": "ZrC", "film": "Lu", "fit": 1}, "method": "One abrupt interface between two stoichiometric slabs in vacuum, at 0 K, with the film strained to the substrate. Indices are on the axes of each space group's standard setting. Each crystal was relaxed beforehand in r²SCAN+rVV10 in VASP. The learned potential PET-MAD ranked its faces and endings, and with D3 chose the arrangement, and but for magnetic metals and some other magnets set the film's thinning and inner displacements and each slab's far face, which DFT holds as they are. r²SCAN+rVV10 in our DFT code (PAW, 480 eV, dipole correction) relaxed up to 6 Å on each side of the interface, and the same atoms of each slab alone, for up to three pairs of endings. The values are those of the pair with the highest work of separation less the cost of its two cuts, which is the potential's less what the bare slabs gain in DFT.", "check_against_measurements": {"summary": "The works were compared with published values for 30 pairs. The 6 pairs of solid elements, whose values rest on estimated surface energies, were 0.27 J/m² off (root mean square), but the 24 of a metal on a carbide, nitride or boride, mostly measured as liquid drops and then raised by 28% (the median by which the solid metals' calculated surface energies exceed their liquids' measured surface tensions), were 1.3 J/m² too high on average, and their differences hardly beat predicting none (1.15 against 1.26 J/m²). The work functions of 41 faces, nearly all of elements, were 0.31 eV off, and 0.11 eV too low on average. Works between other compounds, and the distance, are unchecked. About a fifth of the library was added after this comparison: most of its magnets, ordered alloys and semimetals, every crystal of over 24 atoms, and those with Pr, Nd or a noble gas.", "properties": {"work of separation": {"bar": "missed, with an error in a change of 1.18 J/m², against a bar of 0.45 and 1.44 for predicting no change", "least_change_taken_as_resolved": "1.45 J/m²"}, "contact potential": {"bar": "missed, with an error in a change of 0.41 eV, against a bar of 0.30 and 0.82 for predicting no change", "least_change_taken_as_resolved": "0.45 eV"}}}, "warnings": ["The 4f electrons of Lu are held in the core, as for a trivalent atom, by pslibrary's PAW files with an added f projector that was set by agreement with VASP.", "Nothing tests whether the two crystals would react, or whether this interface could be grown. Other faces, endings or oxygen contents can give very different values."], "caution": "Some of these results are doubtful; see the notes after them.", "substrate": {"formula": "ZrC", "space_group": "Fm-3m", "lattice_lengths_A": [4.705, 4.705, 4.705], "face": "(100)", "cells_in_the_ending": 1, "outer_planes_before_relaxing": "ZrC, ZrC at 2.4 Å", "bare_work_function_eV": 4.15}, "film": {"formula": "Lu", "space_group": "P6_3/mmc", "lattice_lengths_A": [3.5, 3.5, 5.46], "face": "(10-11)", "cells_in_the_ending": 1, "outer_planes_before_relaxing": "Lu, Lu at 0.4 Å, Lu at 2.7 Å", "note": "The lattice lengths are the unstrained crystal's, and the bare levels the strained film's.", "bare_work_function_eV": 3.4}, "fit": "3 cells of Lu(10-11) on 6 of ZrC(100), with [2-1-1-3] along [011], in 66.4 Å² and 90 atoms; the film is strained by +3.5% and −2.2% in the plane and −0.2% along its normal", "values": {"work_of_separation_J_per_m2": 2.91, "shortest_distance_across_A": 2.35, "contact_potential_eV": -0.75}, "standard_errors": {}, "definitions": {"work_of_separation_J_per_m2": "The energy to part the interface into two relaxed slabs, with the film still strained.", "shortest_distance_across_A": "The shortest distance between an atom of the substrate and one of the film.", "contact_potential_eV": "The film's work function less the substrate's, on the bare faces that join."}, "search": ["the learned potential PET-MAD, with D3's dispersion, relaxed 32 placings, and has a work of separation of 3.11 J/m² for this one", "ZrC ends, before relaxing and in one cell of its face, in ZrC, ZrC at 2.4 Å", "Lu ends, before relaxing and in one cell of its face, in Lu, Lu at 0.4 Å, Lu at 2.7 Å"], "other_endings": [], "bonding": "shortest distance across 2.35 Å (Lu–C, the film's atom first); contacts within 1.17 times their covalent radii and 0.7 Å of both atoms' shortest: Lu–C 9.0 per nm² at 2.35–2.47 Å", "structure": {"cell_A": [[-6.654, 0.0, 0.0], [-3.327, -9.982, 0.0], [0.0, 0.0, 35.84]], "symbols": "Zr C Zr C Zr C Zr C Zr C Zr C Zr C Zr C Zr C Zr C Zr C Zr C Zr C Zr C Zr C Zr C Zr C Zr C Zr C Zr C Zr C Zr C Zr C Zr C Zr C Zr C Zr C Zr C Zr C Zr C Lu Lu Lu Lu Lu Lu Lu Lu Lu Lu Lu Lu Lu Lu Lu Lu Lu Lu Lu Lu Lu Lu Lu Lu Lu Lu Lu Lu Lu Lu", "substrate_atoms": 60, "positions_from_the_learned_potential_A": [[-6.66, -6.66, 6.85], [-4.99, -4.99, 6.77], [-4.99, -4.99, 9.14], [-6.66, -6.66, 9.1], [-6.65, -6.65, 11.46], [-4.99, -4.99, 11.46], [-4.99, -4.99, 13.78], [-6.65, -6.66, 13.84], [-6.65, -6.65, 16.05], [-4.99, -4.99, 16.33], [-6.66, -3.33, 6.85], [-4.99, -1.67, 6.77], [-4.99, -1.66, 9.14], [-6.66, -3.33, 9.1], [-6.65, -3.33, 11.46], [-4.99, -1.66, 11.46], [-4.99, -1.66, 13.79], [-6.65, -3.34, 13.84], [-6.67, -3.33, 16.07], [-4.99, -1.67, 16.25], [-3.33, -6.66, 6.85], [-1.67, -4.99, 6.77], [-1.66, -4.99, 9.14], [-3.33, -6.66, 9.1], [-3.33, -6.65, 11.46], [-1.66, -4.99, 11.46], [-8.32, -4.99, 13.79], [-3.33, -6.66, 13.83], [-3.33, -6.66, 16.03], [-1.67, -4.99, 16.23], [-3.33, -3.33, 6.85], [-1.67, -1.67, 6.77], [-1.66, -1.66, 9.14], [-3.33, -3.33, 9.1], [-3.33, -3.33, 11.46], [-1.66, -1.66, 11.46], [-1.66, -1.66, 13.79], [-3.33, -3.33, 13.83], [-3.35, -3.31, 16.04], [-1.66, -1.66, 16.21], [-3.33, -0.0, 6.85], [-4.99, -8.32, 6.77], [-4.99, -8.32, 9.14], [-3.33, -0.0, 9.1], [-3.33, -0.0, 11.46], [-4.99, -8.32, 11.46], [-4.99, -8.32, 13.79], [-3.32, -0.0, 13.83], [-3.3, -0.01, 16.05], [-4.98, -8.32, 16.24], [-0.0, -0.0, 6.85], [-8.32, -8.32, 6.77], [-8.32, -8.32, 9.14], [-0.0, -0.0, 9.1], [0.0, 0.0, 11.46], [-8.32, -8.32, 11.46], [-8.31, -8.32, 13.79], [-6.65, -0.0, 13.83], [-6.62, -0.01, 16.06], [-8.31, -8.32, 16.26], [-6.78, -6.47, 29.07], [-3.45, -5.7, 28.64], [-8.74, -7.8, 26.61], [-5.38, -6.95, 26.15], [-2.92, -5.78, 24.0], [-7.32, -8.24, 23.56], [-4.74, -6.96, 21.47], [-8.03, -6.35, 21.15], [-7.83, -8.33, 18.59], [-4.54, -8.28, 18.56], [-7.88, -9.8, 29.07], [-4.56, -9.02, 28.64], [-6.52, -1.15, 26.61], [-3.16, -0.3, 26.15], [-4.02, -9.11, 24.0], [-5.1, -1.58, 23.56], [-2.8, -0.25, 21.26], [-9.47, -9.7, 21.07], [-4.92, -1.74, 18.65], [-1.63, -1.63, 18.54], [-5.67, -3.15, 29.07], [-2.34, -2.37, 28.64], [-7.63, -4.48, 26.61], [-4.27, -3.62, 26.15], [-1.81, -2.45, 24.0], [-6.21, -4.91, 23.56], [-3.67, -3.67, 21.32], [-7.01, -3.05, 21.06], [-5.57, -5.07, 18.71], [-2.24, -4.97, 18.52]], "relaxed_positions_A": [[-6.66, -6.66, 6.85], [-4.99, -4.99, 6.77], [-4.99, -4.99, 9.14], [-6.66, -6.66, 9.1], [-6.65, -6.65, 11.46], [-4.99, -4.99, 11.46], [-5.0, -4.99, 13.78], [-6.66, -6.65, 13.85], [-6.66, -6.65, 16.07], [-5.0, -4.99, 16.32], [-6.66, -3.33, 6.85], [-4.99, -1.67, 6.77], [-4.99, -1.66, 9.14], [-6.66, -3.33, 9.1], [-6.65, -3.33, 11.46], [-4.99, -1.66, 11.46], [-4.99, -1.66, 13.79], [-6.66, -3.33, 13.85], [-6.67, -3.33, 16.09], [-4.99, -1.66, 16.26], [-3.33, -6.66, 6.85], [-1.67, -4.99, 6.77], [-1.66, -4.99, 9.14], [-3.33, -6.66, 9.1], [-3.33, -6.65, 11.46], [-1.66, -4.99, 11.46], [-8.32, -4.99, 13.78], [-3.33, -6.65, 13.85], [-3.34, -6.66, 16.06], [-1.68, -4.99, 16.26], [-3.33, -3.33, 6.85], [-1.67, -1.67, 6.77], [-1.66, -1.66, 9.14], [-3.33, -3.33, 9.1], [-3.33, -3.33, 11.46], [-1.66, -1.66, 11.46], [-1.66, -1.66, 13.79], [-3.34, -3.33, 13.85], [-3.36, -3.31, 16.07], [-1.66, -1.67, 16.21], [-3.33, -0.0, 6.85], [-4.99, -8.32, 6.77], [-4.99, -8.32, 9.14], [-3.33, -0.0, 9.1], [-3.33, 0.0, 11.46], [-4.99, -8.32, 11.46], [-4.99, -8.32, 13.79], [-3.32, -0.0, 13.85], [-3.3, -0.01, 16.08], [-4.99, -8.32, 16.26], [-0.0, -0.0, 6.85], [-8.32, -8.32, 6.77], [-8.32, -8.32, 9.14], [-0.0, -0.0, 9.1], [0.0, 0.0, 11.46], [-8.32, -8.32, 11.46], [-8.31, -8.32, 13.78], [-6.65, 0.0, 13.85], [-6.62, -0.01, 16.09], [-8.31, -8.31, 16.25], [-6.68, -6.49, 29.21], [-3.35, -5.72, 28.79], [-8.65, -7.82, 26.76], [-5.29, -6.97, 26.29], [-2.82, -5.8, 24.15], [-7.23, -8.25, 23.71], [-4.69, -6.97, 21.56], [-7.97, -6.36, 21.23], [-7.88, -8.34, 18.59], [-4.57, -8.29, 18.6], [-7.79, -9.82, 29.21], [-4.46, -9.04, 28.79], [-6.43, -1.17, 26.76], [-3.07, -0.32, 26.29], [-3.93, -9.12, 24.15], [-5.01, -1.6, 23.71], [-2.78, -0.28, 21.34], [-9.48, -9.71, 21.14], [-4.88, -1.75, 18.68], [-1.59, -1.64, 18.56], [-5.57, -3.16, 29.21], [-2.24, -2.39, 28.79], [-7.54, -4.5, 26.76], [-4.18, -3.64, 26.29], [-1.71, -2.47, 24.15], [-6.12, -4.93, 23.71], [-3.64, -3.7, 21.4], [-6.99, -3.04, 21.14], [-5.57, -5.05, 18.72], [-2.24, -4.99, 18.57]], "largest_force_eV_per_A": 0.038}, "notes_on_the_results": {"known_limit": "Where our DFT code holds a lanthanide's 4f shell in the core, it uses pslibrary's PAW files with an added f projector. That projector was set by agreement with VASP, so a repeat in VASP isn't wholly independent. ", "warnings": ["The joined cell has rearranged, moving an atom of Lu in Lu by 1.4 Å, and another search could end elsewhere."]}, "run_times": ["structure search with the learned potential PET-MAD and D3 (90 atoms): 174 s on 16 vCPUs (AMD EPYC).", "r²SCAN+rVV10 relaxation of a slab in our DFT code, 2 runs (30 to 90 atoms): 154 to 931 s each on 16 vCPUs (AMD EPYC, Intel Xeon).", "r²SCAN+rVV10 single point of a slab in our DFT code, 2 runs (30 to 90 atoms): 75 to 978 s each on 16 vCPUs (AMD EPYC, Intel Xeon).", "r²SCAN+rVV10 relaxation of a slab in our DFT code (60 atoms): 60 s on 16 vCPUs (Intel Xeon).", "r²SCAN+rVV10 single point of a slab in our DFT code (60 atoms): 37 s on 16 vCPUs (Intel Xeon)."]}